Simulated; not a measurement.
{"formula": "CaAgBi", "space_group": "P6_3mc", "property": "point defect", "of": {"defect": "C on Bi's site"}, "method": {"name": "r²SCAN+rVV10 supercell at one k-point, searched from several starting structures in PBEsol, corrected for its size, and set against HSE06's band edges", "program": "VASP 6.6.1, with our DFT code for the band edges and the permittivity, and pydefect 0.10.1 for the correction", "known_error": "Twenty-four acceptors' levels were 0.26 eV from measured ones on average, and mostly too deep; formation energies were 0.5 eV off for Schottky and Frenkel pairs, nearly all in halides, and a like calculation of neutral oxygen vacancies was 0.8 eV off; those tests had no host whose gap r²SCAN closes."}, "caution": "Some of these results are doubtful; see the notes after them.", "structure": {"cell": {"a": 4.826, "c": 7.761}, "sites": [["Ca", "2a", 0, 0, 0], ["Ag", "2b", "1/3", "2/3", 0.1828], ["Bi", "2b", "1/3", "2/3", 0.7842]], "relaxed_in": "r²SCAN+rVV10", "starting_structure": "a calculated one from the Materials Project"}, "values": {"host_band_gap_eV": 0.13, "stable_charges": [0, -1], "transition_levels": [{"charges": "0/-1", "above_valence_band_eV": 0.0, "below_conduction_band_eV": 0.12, "kind": "shallow acceptor"}], "formation_energy_with_fermi_level_at_valence_band_top_eV": {"0": 3.26, "-1": 3.26}, "formation_energy_with_fermi_level_in_mid_gap_eV": 3.2, "growth_for_these_energies": {"favours_the_defect": "most", "chemical_potentials_from_elements_at_0_K_eV": {"C": 0.0, "Bi": -0.55}, "in_equilibrium_with": ["elemental Ag", "elemental C", "solid Ca₅Bi₄ from our own calculations"]}}, "ground_state": {"method": "r²SCAN+rVV10", "program": "our DFT code", "energy_above_hull_meV_per_atom": 0, "magnetic_order": "none"}, "notes_on_the_results": {"notes": ["Charges from +1 to −1 were calculated, in a supercell of 48 atoms whose images lie 9.7 Å apart. There, at one mean-value k-point, away from Γ, VASP relaxed ten defect structures with PBEsol, and then, with r²SCAN+rVV10, the best at each charge that the defect held. A relaxation stops, often at its first step in the second functional, once it is predicted to gain under 4 meV more in the first or 8 meV in the second, and that gain is counted. One that runs out of steps may have up to 50 meV left. The size correction (after Kumagai and Oba) uses a static permittivity of 27 to 34 by axis, from our DFT code's perturbation theory with r²SCAN. That functional gives this crystal a direct gap of only 0.12 eV, so the permittivity is a rough one, from a coarse k-mesh that avoids the points of high symmetry.", "Aligned by the mean electrostatic potential, HSE06's valence-band top lies 0.10 eV below r²SCAN+rVV10's, and its conduction-band bottom 0.06 eV below r²SCAN+rVV10's, whose gap is 0.09 eV with the supercell's settings. Spin–orbit coupling is left out, and may narrow that gap by up to about 1 eV. Unless it is said below, a deep level stays put while those edges move, so its depth changes by that edge's shift.", "The level (0/−1) is shallow: no deeper state of its hole was found by a search that began in PBEsol, and a hydrogen-like model with a calculated band mass of 0.26 free-electron masses binds it by under 0.01 eV.", "At a charge of −1, it has 3 Ag at 2.17 to 2.37 Å and 3 Ca at 2.50 to 2.58 Å, where Bi had 4 Ag at 2.90 to 3.09 Å and 6 Ca at 3.25 to 3.55 Å (of which 3 Ca are now 4.01 to 4.15 Å away and 1 Ag is now 3.49 Å away), and lies 0.4 Å off the site, and 2 Ag atoms have moved 1.1 to 1.3 Å off their sites.", "With the Fermi level at the valence-band top, the formation energy is 6.57 eV at a charge of +1. By these runs that charge is never stable, and in a larger cell the defect may not keep it.", "With so narrow a gap in r²SCAN the bands are far from parabolic, so the band mass is rough, and so is a shallow level's depth. Only the nearest neighbours are listed, so longer bonds may be left out.", "The remaining notes are on the crystal's structure and ground state.", "In r²SCAN+rVV10, a gap as narrow as this crystal's is often half the real one, or less.", "Spin–orbit coupling takes the ground state's density of states at the Fermi level from 0.00 to 0.04 per eV per atom."]}, "run_times": {"this_property": ["Our DFT code, r²SCAN single point, 2 runs (6 atoms): 6 s (75 k-points) and 9 s (320 k-points) on 4 vCPUs (AMD EPYC).", "Our DFT code, r²SCAN single point with band energies, 6 runs (6 atoms): from 9 s (196 k-points, bands at 3 k-points) to 20 s (196 k-points, bands at 88 k-points) on 4 vCPUs (AMD EPYC), summing to 73 s.", "Our DFT code, HSE06 single point with band energies, 4 runs (6 atoms, 144 k-points): from 43 s (bands at 2 k-points) to 2.6 min (bands at 13 k-points) on 16 vCPUs (AMD EPYC), summing to 8.4 min.", "Our DFT code, r²SCAN DFPT permittivity and Born charges with their ground state (6 atoms, 75 k-points): 3.6 min on 4 vCPUs (AMD EPYC).", "Our DFT code, r²SCAN DFPT Γ-point phonons with their ground state (6 atoms, 75 k-points): 12 min on 4 vCPUs (AMD EPYC).", "pydefect, finite-size charge corrections, 9 runs: 2 to 4 s each on 4 vCPUs (AMD EPYC), summing to 26 s.", "Its runs, timed or not, include those on the perfect crystal, and any on an element, but not those behind its hull of competing phases."]}}